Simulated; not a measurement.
{"formula": "Si", "space_group": "Fd-3m", "property": "a dopant's or impurity's charge states, levels and formation energy", "of": {"defect": "Ge on Si's site"}, "series": ["Guests on Si's site in Si (Fd-3m)", "Ge on Si's site in different crystals"], "results": {"r²SCAN": {"method": {"name": "r²SCAN supercell at one k-point, searched from several starting structures in PBEsol, corrected for its size, and set against HSE06's band edges, with the energies of the states that are stable or nearly so from a larger supercell of 128 atoms at four k-points", "program": "VASP 6.6.1 for the supercells and the alignment of the band edges, and our DFT code for the host's permittivities, gap in HSE06 and competing phases, with our own scripts for the search, the relaxations and the size correction", "known_error": "As it's run here, against 16 measured levels of s and p elements on a site (12 in Si or Ge), this method was 0.09 eV off on average, or 7% of the gap (34% at worst), where guessing mid-gap is 31% off. That passed our mark. It gave no value for 2 more. The tests of the method as it's run here weren't blind: the calculation, and our rules for which values count, were refined after results on those cases had been seen, though nothing was fitted to them. Formation energies were checked only for 8 interstitial 3d metals in Si, and were 0.43 eV (16%) from measured ones on average, and mostly too low.", "formation_energies": "They are VASP's, all lowered by 0.01 eV, which is our DFT code's difference from it on single points at a charge of 0, each with its own elements. That is because VASP's PAW files here are lighter."}, "values": {"host_band_gap_in_HSE06_eV": 1.14, "stable_charges": [0], "transition_levels": [], "formation_energy_with_fermi_level_at_valence_band_top_eV": {"0": 0.04}, "formation_energy_with_fermi_level_in_mid_gap_eV": 0.04, "growth_for_these_energies": {"favours_the_defect": "most", "chemical_potentials_from_elements_at_0_K_eV": {"Ge": 0.0, "Si": 0.0}, "in_equilibrium_with": ["elemental Ge"]}}, "bader_charges": {"method": "Bader's partition of r²SCAN's density in our DFT code, on VASP's structures and spins, in units of e. They are usually much smaller than formal charges.", "doubt": "For this defect, or for many in silicon, our DFT code warned of the partition, or left some electrons in basins without a nucleus. So all these charges may be far off.", "by_the_cell's_charge": {"0": {"guest": -0.39, "atom_that_it_replaces": 0.0, "nearest_neighbours": [{"element": "Si", "count": 4, "mean_charge": 0.08, "in_the_perfect_crystal": 0.0}]}}}, "second_code": {"method": "Our DFT code repeated the stable states in r²SCAN as single points on VASP's structures and spins, with its own PAW files and its own energies of the elements. It then searched each for a lower electronic state, with the spin free and the atoms held. The structures, the band edges, any change in a larger supercell and any hydrogen-like estimate are taken from the first calculation, so those aren't checked.", "formation_energy_from_the_elements_in_mid_gap": {"VASP_eV": 0.05, "dft_eV": 0.04}, "search_by_charge": {"0": "It found no state more than 0.05 eV lower."}}}, "HSE06": {"method": {"name": "HSE06 supercell at one k-point, with the atoms relaxed from where r²SCAN left them after a search in PBEsol, and corrected for its size, with r²SCAN's changes of energy in a larger supercell of 128 atoms at four k-points", "program": "Our DFT code, after the semilocal runs in VASP 6.6.1, with our own scripts for the search, the relaxations and the size correction", "known_error": "As it's run here, against 18 measured levels of s and p elements on a site (13 in Si or Ge), this method was 0.08 eV off on average, or 9% of the gap (36% at worst), and mostly too high, where guessing mid-gap is 32% off. That passed our mark. The tests of the method as it's run here weren't blind: the calculation, and our rules for which values count, were refined after results on those cases had been seen, though nothing was fitted to them."}, "values": {"host_band_gap_eV": 1.14, "stable_charges": [0], "transition_levels": []}}, "DD-RSH-CAM": {"method": {"name": "DD-RSH-CAM supercell at one k-point, with the atoms relaxed from where r²SCAN left them after a search in PBEsol, and corrected for its size, with r²SCAN's changes of energy in a larger supercell of 128 atoms at four k-points", "program": "Our DFT code, after the semilocal runs in VASP 6.6.1, with our own scripts for the search, the relaxations and the size correction", "known_error": "As it's run here, against 16 measured levels of s and p elements on a site (13 in Si or Ge), this method was 0.10 eV off on average, or 10% of the gap (42% at worst), and mostly too high, where guessing mid-gap is 31% off. That passed our mark. It gave no value for 2 more. The tests of the method as it's run here weren't blind: the calculation, and our rules for which values count, were refined after results on those cases had been seen, though nothing was fitted to them."}, "values": {"host_band_gap_eV": 1.09, "stable_charges": [0], "transition_levels": []}}}, "agreement": "The functionals r²SCAN, HSE06 and DD-RSH-CAM agree that this defect stays neutral, with no donor or acceptor level. These results aren't independent: the hybrids start from r²SCAN's structures and spins, or from each other's, and try no other charge, and r²SCAN takes HSE06's band edges.", "formation_energy_from_the_elements_in_mid_gap": {"about": "The guest comes from its element at 0 K, and any atom that it replaces returns to its own, so no compound limits their chemical potentials. The Fermi level is in the middle of HSE06's gap, and each method has its own lowest charge there. The elements have r²SCAN's structures and magnetic orders in each method, but for weak moments and moves worth under 0.05 eV, and any change that r²SCAN found in a larger supercell is added in each. Unless it's noted otherwise, the r²SCAN and rev-vdW-DF2 values are VASP's, shifted by our DFT code's difference from it on single points in r²SCAN. The HSE06 value comes from the same code and supercells as its levels, with no dispersion forces. The rev-vdW-DF2 value comes from single points in VASP on r²SCAN's structures and spins, at each charge within 0.5 eV of the lowest in r²SCAN. HSE06's and rev-vdW-DF2's formation energies haven't been checked against measurements.", "r²SCAN": {"program": "VASP, shifted towards our DFT code", "charge": 0, "energy_eV": 0.04}, "HSE06": {"program": "our DFT code", "charge": 0, "energy_eV": 0.04, "by_charge_with_fermi_level_at_valence_band_top_eV": {"0": 0.04}}, "rev-vdW-DF2": {"program": "VASP, shifted towards our DFT code", "charge": 0, "energy_eV": 0.08}, "agreement": {"on_the_sign": "too near zero to tell", "spread_eV": 0.04}}, "explaining_quantities": {"about": "These are for the first supercell, and the charges that came out stable, except those whose energy is only an estimate. Each functional relaxes from the last one's structure, and stops once it's predicted to gain under 8 meV more (16 in r²SCAN, after its first step), so distances may be a few hundredths of an Å off its own minimum, or still the last one's. One k-point can split bonds that should be equal, by as much as 6% for a soft centre in a narrow gap, and so a splitting of that size doesn't show a real distortion. A guest's move off its site may be false too. Orbitals are Kohn–Sham ones at the supercell's one k-point, which misses the band edges, and count from that functional's own valence-band top with no correction for the cell's charge, so they aren't transition levels. The nearest atoms needn't all be bonded.", "host_band_edges_on_r²SCAN's_structure_with_the_mean_potentials_aligned": {"r²SCAN": {"valence_band_top_eV": 0.0, "conduction_band_bottom_eV": 0.79}, "HSE06": {"valence_band_top_eV": -0.26, "conduction_band_bottom_eV": 0.88}}, "host_static_permittivity_in_r²SCAN_principal_values": [11.7, 11.7, 11.7], "r²SCAN": {"moments_and_shares": "within VASP's atomic spheres", "nearest_atoms_of_the_replaced_atom_Å": {"Si": [2.35, 2.35, 2.36, 2.36]}, "by_charge": {"0": {"no_atom_moved_in_this_functional": true, "nearest_atoms_Å": {"Si": [2.39, 2.39, 2.4, 2.4]}, "guest_off_its_site_Å": 0.01, "largest_move_of_a_host_atom_Å": 0.04, "the_cell's_moment_μB": 0, "highest_filled_orbital": {"eV": -0.15, "percent_on_the_guest": 4}, "lowest_empty_orbital": {"eV": 1.19, "percent_on_the_guest": 3}}}}, "HSE06": {"moments_and_shares": "Hirshfeld's and Voronoi's, in our DFT code", "nearest_atoms_of_the_replaced_atom_Å": {"Si": [2.35, 2.35, 2.36, 2.36]}, "by_charge": {"0": {"no_atom_moved_in_this_functional": true, "nearest_atoms_Å": {"Si": [2.39, 2.39, 2.4, 2.4]}, "guest_off_its_site_Å": 0.01, "largest_move_of_a_host_atom_Å": 0.04, "the_cell's_moment_μB": 0, "highest_filled_orbital": {"eV": -0.22, "percent_on_the_guest": 2}, "lowest_empty_orbital": {"eV": 1.57, "percent_on_the_guest": 1}}}}, "DD-RSH-CAM": {"moments_and_shares": "Hirshfeld's and Voronoi's, in our DFT code", "nearest_atoms_of_the_replaced_atom_Å": {"Si": [2.35, 2.35, 2.36, 2.36]}, "by_charge": {"0": {"no_atom_moved_in_this_functional": true, "nearest_atoms_Å": {"Si": [2.39, 2.39, 2.4, 2.4]}, "guest_off_its_site_Å": 0.01, "largest_move_of_a_host_atom_Å": 0.04, "the_cell's_moment_μB": 0, "highest_filled_orbital": {"eV": -0.2, "percent_on_the_guest": 2}, "lowest_empty_orbital": {"eV": 1.5, "percent_on_the_guest": 1}}}}}, "structure": {"host": {"relaxed_in": "r²SCAN", "relaxed_by": "our DFT code", "origin_choice": 2, "cell": {"a": 5.444}, "sites": [["Si", "8a", 0.125, 0.125, 0.125]], "starting_structure": "a measured one from the Crystallography Open Database"}, "defect_in_r²SCAN": {"supercell_vectors_Å": [[8.167, -8.167, 0.0], [8.167, 0.0, 8.167], [0.0, -8.167, 8.167]], "the_16_nearest_atoms_from_the_guest_by_charge_Å": {"0": [["Si", -1.38, 1.38, 1.38], ["Si", 1.38, -1.38, 1.38], ["Si", -1.39, -1.39, -1.38], ["Si", 1.39, 1.39, -1.38], ["Si", 2.73, 0.0, -2.72], ["Si", 0.0, 2.73, -2.72], ["Si", 0.0, -2.73, -2.72], ["Si", -2.73, 0.0, -2.72], ["Si", 2.73, -2.73, 0.01], ["Si", 2.73, 2.73, 0.01], ["Si", -2.73, 2.73, 0.01], ["Si", -2.73, -2.73, 0.01], ["Si", 2.72, 0.0, 2.73], ["Si", 0.0, -2.73, 2.73], ["Si", 0.0, 2.72, 2.73], ["Si", -2.73, 0.0, 2.73]]}}}, "notes": {"on all the methods": ["Charges from +2 to −2 were calculated, in a supercell of 54 atoms whose images lie 11.5 Å apart. There, at one mean-value k-point, away from Γ, VASP relaxed 19 defect structures with PBEsol, and then, with r²SCAN, the best at each charge that the defect held. A relaxation stops, often at its first step in the second functional, once it is predicted to gain under 4 meV more in the first or 8 meV in the second (16 after its first step), and that gain is counted. One that runs out of steps may have up to 50 meV left. The size correction (after Kumagai and Oba) uses a static permittivity of 11.7. Of the structures in PBEsol, 4 began from random distortions, at a charge of 0. Where PBEsol left other forms near the best there, the lowest few were relaxed in r²SCAN too. That stage found no clearly lower state that is counted.", "At a charge of 0, it has 4 Si at 2.40 Å, where Si had 4 Si at 2.36 Å.", "Only the nearest neighbours are listed, so longer bonds may be left out.", "Every value leaves out spin–orbit coupling, which in r²SCAN narrows the host's gap by 0.02 eV (2%).", "The host was relaxed with its symmetry kept. On a coarser k-mesh that both codes took, VASP's gap with the supercell's PAW files differs from our DFT code's in HSE06 by +0.010 eV (+0.9%), and in DD-RSH-CAM by +0.034 eV (+3.1%).", "DD-RSH-CAM's share of exact exchange comes from the electronic permittivity in r²SCAN, and wasn't made self-consistent. Fitted to the screening in the random-phase approximation on r²SCAN's bands, its inverse range is 1.23 Å⁻¹.", "The search can still miss a lower structure. In 91 settled defects of a random sample, twelve further random starting structures at each charge that they held lowered the least energy at some Fermi level by over 0.1 eV in 11, in r²SCAN's first supercell. The median of those falls was 0.4 eV (17% of the gap), and the largest 1.9 eV. Counting unstable charges too, 27 of 424 states fell by over 0.1 eV. This record's values include no such further random structures.", "To scale any error here, 0.1 eV is 8.8% of this crystal's gap in HSE06. The tests and other runs of ours that the methods' notes cite mostly used earlier builds of the programs."], "on r²SCAN": ["Aligned by the mean electrostatic potential, HSE06's valence-band top lies 0.26 eV below r²SCAN's, and its conduction-band bottom 0.09 eV above r²SCAN's, whose gap is 0.79 eV with the supercell's settings. Unless it is said below, a deep level stays put while those edges move, so its depth changes by that edge's shift.", "With r²SCAN, VASP also relaxed the states that are stable or nearly so in a larger supercell, of 128 atoms whose images lie 15.4 Å apart, and corrected them likewise. That changed their energies by 0.00 eV at 0. In that cell they and the perfect crystal were last relaxed with four k-points in place of one, which by itself changed their energies by up to 0.01 eV. The results include those changes, while the structures are the first cell's. Any other charge takes the change of the nearest one that was repeated. Counting from the valence-band top, the first cell alone gave no level in the gap.", "The defect is neutral at every Fermi level, with no level in the gap.", "The chemical potentials rest on energies at 0 K in r²SCAN, by our DFT code, of the elements, the host and any competing phases, each relaxed within its symmetry and searched for lower magnetic states in small cells. Those phases were picked from lists of known and predicted crystals by earlier calculations and learned potentials' estimates, so one may have been missed. Unmeasured cells that seem to be only the host with a little of the guest weren't counted."], "on HSE06": ["Our DFT code then relaxed the perfect cell and one of the defect's structures in HSE06, on the same lattice. The perfect cell's atoms hardly moved. The valence-band top is the perfect cell's highest level, moved by HSE06's step from its k-point to the true top, and the gap of 1.1 eV is HSE06's by our DFT code.", "At each structure's end our DFT code searched for a lower electronic state, with the net spin free. The atoms were held in that search, so it can miss a state that is lower only once they have moved. For the states that count it found none more than 0.03 eV lower.", "With r²SCAN, VASP also relaxed the states that are stable or nearly so in a larger supercell, of 128 atoms whose images lie 15.4 Å apart, and corrected them likewise. That changed their energies by 0.00 eV at 0. In that cell they and the perfect crystal were last relaxed with four k-points in place of one, which by itself changed their energies by up to 0.01 eV. HSE06 wasn't run in that cell, and its energies at those charges are given the same changes. Any other charge takes the change of the nearest one that was repeated.", "The defect is neutral at every Fermi level, with no level found in the gap. No positive state was found to be stable in the gap. No negative state was found to be stable in the gap.", "Counting from the valence-band top, the study from r²SCAN's energies, in the same gap, has no level in the gap.", "The defect's own relaxation in HSE06 gained 0.00 eV at 0."], "on DD-RSH-CAM": ["Our DFT code then relaxed the perfect cell and one of the defect's structures in DD-RSH-CAM, on the same lattice. The perfect cell's atoms hardly moved. The valence-band top is the perfect cell's highest level, moved by DD-RSH-CAM's step from its k-point to the true top, and the gap of 1.1 eV is DD-RSH-CAM's by our DFT code. DD-RSH-CAM's share of exact exchange falls from 100% at short range to 8% at long range, which is the inverse of the crystal's electronic permittivity, and is half way between at 0.4 Å.", "At each structure's end our DFT code searched for a lower electronic state, with the net spin free. The atoms were held in that search, so it can miss a state that is lower only once they have moved. For the states that count it found none more than 0.03 eV lower.", "With r²SCAN, VASP also relaxed the states that are stable or nearly so in a larger supercell, of 128 atoms whose images lie 15.4 Å apart, and corrected them likewise. That changed their energies by 0.00 eV at 0. In that cell they and the perfect crystal were last relaxed with four k-points in place of one, which by itself changed their energies by up to 0.01 eV. DD-RSH-CAM wasn't run in that cell, and its energies at those charges are given the same changes. Any other charge takes the change of the nearest one that was repeated.", "The defect is neutral at every Fermi level, with no level found in the gap. No positive state was found to be stable in the gap. No negative state was found to be stable in the gap.", "Counting from the valence-band top, the study from r²SCAN's energies, in HSE06's gap of 1.1 eV, has no level in the gap.", "The defect's own relaxation in DD-RSH-CAM gained 0.00 eV at 0."]}, "run_times": ["HSE06 single point, with a search for lower states, in our DFT code (54 atoms): 11 s on one H100.", "HSE06 relaxation, with a search for lower states, in our DFT code (54 atoms): 17 s on one H200.", "HSE06 band edges of the host in our DFT code (2 atoms): 4 s on 16 vCPUs (AMD EPYC).", "HSE06 relaxation, with a search for lower states, in our DFT code (54 atoms): 17 s on one H100.", "DD-RSH-CAM single point, with a search for lower states, in our DFT code (54 atoms): 16 s on one H100.", "DD-RSH-CAM relaxation, with a search for lower states, in our DFT code (54 atoms): 11 s on one H100.", "DD-RSH-CAM band edges of the host in our DFT code (2 atoms): 5 s on 16 vCPUs (AMD EPYC).", "DD-RSH-CAM relaxation, with a search for lower states, in our DFT code (54 atoms): 16 s on one H200.", "HSE06 single point of a reference in our DFT code, 2 runs (2 atoms): 7 to 16 s each on 8 vCPUs (AMD EPYC).", "r²SCAN single point, with a search for lower states, in our DFT code, 2 runs (54 atoms): 38 to 40 s each on 8 vCPUs (AMD EPYC, Intel Xeon).", "r²SCAN single point of a reference in our DFT code, 2 runs (2 atoms): 2 to 4 s each on 8 vCPUs (AMD EPYC)."]}